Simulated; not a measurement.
{"formula": "RbTlFe2I8", "space_group": "C2/m", "property": "altermagnetism and spin splitting", "method": {"name": "r²SCAN+U+rVV10 (U = 2.5 eV on Fe)", "program": "dft", "known_error": "Its classing of a given order agreed with a second analysis for all 137 antiferromagnets in our tests, so it is as sure as the calculated order and structure."}, "notes": ["These values belong to the calculated collinear order, which may well not be the real one, and another order would have others.", "The values leave out spin–orbit coupling.", "The remaining notes are on the crystal's structure and ground state.", "In our tests on five chlorides and bromides, the gap in r²SCAN with a U was up to 1.5 eV too narrow.", "With spin–orbit coupling a gap in r²SCAN+U+rVV10 is usually too narrow, so it needn't be nearer the real one than the gap without.", "r²SCAN+U+rVV10 can choose the wrong magnetic order, or give one to a crystal that really has none."], "caution": "The crystal's structure or ground state is in some doubt; see the notes after the results.", "values": {"is_altermagnet": false, "largest_spin_moment_within_a_sphere_μB": 3.82}, "structure": {"cell": {"a": 12.76, "b": 9.552, "c": 8.932, "beta": 108.16}, "sites": [["Rb", "2a", 0, 0, 0], ["Tl", "2c", 0, 0, 0.5], ["Fe", "4i", 0.3697, 0, 0.1968], ["I", "4i", 0.2457, 0, 0.3741], ["I", "4i", 0.2628, 0, 0.9044], ["I", "8j", 0.003, 0.2908, 0.2637]], "relaxed_in": "r²SCAN+U+rVV10 (U = 2.5 eV on Fe)", "starting_structure": "a calculated one from the Alexandria database"}, "ground_state": {"method": "r²SCAN+U+rVV10", "program": "dft", "energy_above_hull_meV_per_atom": 101, "magnetic_order": "antiferromagnetic"}, "notes_on_the_results": {"notes": ["In the calculated order, spins are opposed in all of the Fe–Fe pairs at 5.40 Å and in all at 5.54 Å. The real crystal's pattern can be another.", "It isn't an altermagnet, since a translation takes one spin's atoms to the other's, which makes the two spins' bands the same at every k-point. None of the orders that were searched is one.", "The remaining notes are on the crystal's structure and ground state.", "The crystal's relaxation began in space group P-3m1 with 12 atoms in the primitive cell, and didn't keep that symmetry.", "The ground state's band edges weren't searched for again with spin–orbit coupling, so its gap with that may be too wide."]}}